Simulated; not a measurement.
{"molecule": "CrBr3", "what": "How chromium tribromide ionises, takes up an electron and breaks into ions, in the gas", "formula": "Br3Cr", "about": "Each species is calculated as one molecule in vacuum, in its lowest form found. Molecules are chosen to fill series, and some have never been made.", "series": ["The ions of MBr3, in the gas", "The ions of CrX3, in the gas", "The ions of CrBrₙ, in the gas", "Ions by the loss of Br from MBr3, in the gas", "Ions by the loss of X from CrX3, in the gas", "Ions by the loss of Br from CrBrₙ, in the gas"], "method": {"program": "PySCF 2.15.1, with density fitting. Our own code converges most of its orbitals, by direct minimisation, moves the atoms, and does some of its sums in a faster order.", "structures": "Relaxed in ωB97X-D3(BJ) and def2-TZVP (def2-SVP on C and H past 12 atoms), with core potentials beyond Kr, and with diffuse s and p functions for an anion. Differences of its forces gave the harmonic vibrations. Hirshfeld's charges and spins rest on spherical, spin-restricted Hartree–Fock atoms in their ground configurations, with fractional fillings.", "search": "A neutral's shapes, conformers and spins were searched with the learned potential OrbMol-v2, and then with DFT. Each ion was relaxed in its likely spins, first in def2-SVP, from the neutral's structure, from forms that the potential proposed and, with up to 8 atoms, from stretched and bent ones. It's the lowest form that any start reached, even if its bonds changed. Other isomers weren't searched for, and may lie lower. For CrBr3⁺, a low form with other bonds that the search had passed over was then tried in ωB97M-V. Whatever its spin, such a further form is given only if, with the shared terms, it's over 0.05 eV below the first in ωB97M-V, and below it in another functional too.", "energies": "Differences of single points on those structures, with all electrons and scalar relativity (X2C), in x2c-TZVPPall with diffuse s, p and d functions (on H, x2c-TZVPall with a diffuse s). Each electronic state is the lowest found in ωB97X-D3(BJ), and the other methods start from it. Open shells are unrestricted, and so is a singlet where that was found to lower it. The main method is ωB97M-V, whose VV10 term is added after convergence, and B2GP-PLYP is a double hybrid. Each species has the spin that is lowest in ωB97M-V, unless all three other functionals put another lower. PBE0, and r²SCAN more so, tend to spread a hole or an extra electron too widely, which makes such ions too stable. An anion counts only if it holds its electron, in ωB97M-V and at its own structure, since the energy of one that doesn't depends on the basis.", "CCSD(T)": "On BHandHLYP's determinant of the same state, in x2c-QZVPPall with diffuse s to f functions (on H, x2c-TZVPPall with diffuse s and p). The empty orbitals are cut to the natural ones with fillings over about 10⁻⁴, and MP2 adds the rest. The valence is correlated, with the outer core of groups 1 to 12 and the filled d shell of groups 13 and 14. It isn't extrapolated to a complete basis.", "shared_terms": "Every method's value includes the same spin–orbit shift, from two-component X2C with Boettger's screening, in a split-valence basis, with 30% exact and 70% non-collinear Slater exchange, whose spin part is scaled where a transition metal's spin would otherwise change. In tests that scaling itself lowered a state by up to 0.14 eV (2% of an ionisation energy), and which states had it isn't recorded. The shift can also miss much of a degenerate level's lowering, which matters most in small radicals of heavy metals. Adiabatic values and thresholds are for 0 K, with the same unscaled zero-point energies. Vertical ones have none. An affinity is positive where the anion lies below the neutral.", "neutrals_whose_search_was_refined_in_PBE0-D3(BJ)_in_dft": ["CrBr3", "CrBr2"]}, "checks_against_measurements": ["On 24 measured vertical ionisation energies of transition metals' compounds (d⁰ and d¹⁰ halides and oxides, metallocenes and two carbonyls), ωB97M-V is off by a mean of 0.22 eV (2.3%), which passes the limit of 5% that was set beforehand, as do its trends. It had no case like this one, so this counts as unchecked.", "On 23 measured adiabatic ionisation energies of transition metals' compounds (small oxides, carbonyls, Cp compounds and three monofluorides), ωB97M-V is off by a mean of 0.22 eV (2.9%), which passes the limit of 5% that was set beforehand, as do its trends. It had no case like this one, so this counts as unchecked.", "On 36 measured adiabatic electron affinities of transition metals' compounds (mostly oxides and carbonyls, with only two halides), ωB97M-V is off by a mean of 0.20 eV (9.8%), which passes the limit of 12% that was set beforehand, as do its trends. It had no case like this one, so this counts as unchecked.", "On 14 measured vertical detachment energies (two thirds of them of metal halides' closed-shell anions), ωB97M-V is off by a mean of 0.13 eV (2.7%), but that is too few to judge. It gave no value for 1 more. Its mean signed error is -2.0%, and its largest is 0.22 eV. Its differences between related molecules are 17% off, and 5 of the 5 that are clearly not zero have the right sign. The other methods' mean errors are PBE0-D3(BJ) 11.1% on 14, r²SCAN-D4 15.0% on 14, B2GP-PLYP-D3(BJ) 5.4% on 14, CCSD(T) 1.2% on 14.", "On 16 measured thresholds of dissociative ionisation (of halomethanes, three hydrides and three carbonyls), ωB97M-V is off by a mean of 0.25 eV (2.1%), which passes the limit of 3% that was set beforehand, as do its trends. It had no case like this one, so this counts as unchecked.", "Vertical affinities and the other thresholds have no check of their own."], "check_of_the_search": "120 of these molecules, of up to 25 atoms, were drawn at random and calculated again from other starts, with twice the search. Of 63 main-group ones, 59 kept their ionisation energies and adiabatic affinity within 0.05 eV (about 0.5% of an ionisation energy), and in 1 a value changed by over 0.2 eV or only one search found the ion. Of 57 with a transition metal, 54 kept their ionisation energies and adiabatic affinity within 0.05 eV (about 0.5% of an ionisation energy), and in none a value changed by over 0.2 eV or only one search found the ion.", "check_in_a_second_code": "Psi4 1.11 repeated ωB97M-V's single points for 56 small molecules drawn at random, from its own first guess and with no search for the electronic state. Of 99 adiabatic ionisation energies and affinities, 88 agree within 0.02 eV (about 0.2% of an ionisation energy, or 1% of an affinity), and 9 differ by over 0.1 eV. In 8 of those Psi4's total energies are the higher, as they would be if it stopped in a higher state. The median difference is 0.3 meV. ", "doubts": ["Some of these results are doubtful; see the notes after them."], "ionisation": {"vertical_ionisation_energy": {"eV": {"ωB97M-V": 10.13, "PBE0-D3(BJ)": 9.8, "r²SCAN-D4": 9.31, "B2GP-PLYP-D3(BJ)": 10.48, "CCSD(T)": 9.9}, "agreement": "They agree on its sign, and span 1.17 eV (12% of ωB97M-V's).", "of_which_eV": {"spin–orbit": -0.07}}, "adiabatic_ionisation_energy": {"eV": {"ωB97M-V": 10.02, "PBE0-D3(BJ)": 9.74, "r²SCAN-D4": 9.27, "B2GP-PLYP-D3(BJ)": 10.08, "CCSD(T)": 9.6}, "agreement": "They agree on its sign, and span 0.81 eV (8% of ωB97M-V's).", "of_which_eV": {"zero-point": 0.0, "spin–orbit": -0.03}}, "the_ion's_relaxation_from_the_neutral's_structure_in_ωB97M-V_eV": -0.16, "the_orbital_that_is_emptied_in_ωB97M-V": {"percent_on": {"Br 4p": 60, "Cr 3d": 38}, "rms_radius_Å": 1.8, "without_that_electron_it_is_a": "triplet"}}, "attachment": {"vertical_electron_affinity": {"eV": {"ωB97M-V": 3.41, "PBE0-D3(BJ)": 3.17, "r²SCAN-D4": 2.88, "B2GP-PLYP-D3(BJ)": 3.18, "CCSD(T)": 3.29}, "agreement": "They agree on its sign, and span 0.53 eV (16% of ωB97M-V's).", "of_which_eV": {"spin–orbit": -0.01}}, "adiabatic_electron_affinity": {"eV": {"ωB97M-V": 4.05, "PBE0-D3(BJ)": 3.77, "r²SCAN-D4": 3.43, "B2GP-PLYP-D3(BJ)": 3.82, "CCSD(T)": 3.87}, "agreement": "They agree on its sign, and span 0.62 eV (15% of ωB97M-V's).", "of_which_eV": {"zero-point": 0.02, "spin–orbit": -0.01}}, "anion's_vertical_detachment_energy": {"eV": {"ωB97M-V": 4.57, "PBE0-D3(BJ)": 4.22, "r²SCAN-D4": 3.87, "B2GP-PLYP-D3(BJ)": 4.46, "CCSD(T)": 4.41}, "agreement": "They agree on its sign, and span 0.70 eV (15% of ωB97M-V's).", "of_which_eV": {"spin–orbit": -0.02}}, "the_ion's_relaxation_from_the_neutral's_structure_in_ωB97M-V_eV": -0.62, "the_extra_electron's_orbital_in_the_relaxed_anion_in_ωB97M-V": {"percent_on": {"Cr 3d": 54, "Br 4p": 42}, "rms_radius_Å": 1.8, "without_that_electron_it_is_a": "quartet"}}, "breaking": {"a_threshold_is": "The least energy that an electron has to bring, for two parts at rest in their lowest forms. An ion can appear later than that, since no barrier or rate of breaking is calculated, and attachment happens only at the molecule's resonances, which aren't calculated either. A negative threshold means that the step gives out energy. To break a bond into neutrals or an ion pair, an electron usually has to excite the molecule first, which can take several eV more than the energy given. Only the breaks that are listed were calculated, and another, such as one within a ligand or the loss of H2 or HX, may need less.", "breaks": [{"parts": [{"species": "CrBr2", "name": "chromium dibromide", "spins": {"CrBr2": "quintet", "CrBr2⁺": "quartet", "CrBr2⁻": "sextet"}, "in_ωB97M-V_eV": {"adiabatic ionisation energy": 9.57, "adiabatic electron affinity": 2.75}}, {"species": "Br", "name": "bromine atom", "spins": {"Br": "doublet", "Br⁺": "triplet", "Br⁻": "singlet"}, "in_ωB97M-V_eV": {"adiabatic ionisation energy": 11.71, "adiabatic electron affinity": 3.23}}], "thresholds": [{"bond dissociation energy at 0 K": "CrBr3 → CrBr2 + Br", "eV": {"ωB97M-V": 2.06, "PBE0-D3(BJ)": 2.31, "r²SCAN-D4": 2.68, "B2GP-PLYP-D3(BJ)": 2.31, "CCSD(T)": 2.27}, "agreement": "They agree on its sign, and span 0.62 eV (30% of ωB97M-V's).", "of_which_eV": {"zero-point": -0.04, "spin–orbit": -0.16}}, {"dissociative ionisation": "e⁻ + CrBr3 → CrBr2⁺ + Br + 2 e⁻", "eV": {"ωB97M-V": 11.63, "PBE0-D3(BJ)": 11.66, "r²SCAN-D4": 11.69, "B2GP-PLYP-D3(BJ)": 11.58, "CCSD(T)": 11.64}, "agreement": "They agree on its sign, and span 0.11 eV (1% of ωB97M-V's).", "of_which_eV": {"zero-point": -0.03, "spin–orbit": -0.17}, "dissociation_energy_of_CrBr3⁺_into_these_in_ωB97M-V_eV": 1.61}, {"dissociative ionisation": "e⁻ + CrBr3 → CrBr2 + Br⁺ + 2 e⁻", "eV": {"ωB97M-V": 13.77, "PBE0-D3(BJ)": 14.06, "r²SCAN-D4": 14.49, "B2GP-PLYP-D3(BJ)": 13.99, "CCSD(T)": 13.95}, "agreement": "They agree on its sign, and span 0.72 eV (5% of ωB97M-V's).", "of_which_eV": {"zero-point": -0.04, "spin–orbit": -0.21}, "dissociation_energy_of_CrBr3⁺_into_these_in_ωB97M-V_eV": 3.75}, {"dissociative attachment": "e⁻ + CrBr3 → CrBr2⁻ + Br", "eV": {"ωB97M-V": -0.69, "PBE0-D3(BJ)": -0.45, "r²SCAN-D4": -0.04, "B2GP-PLYP-D3(BJ)": -0.49, "CCSD(T)": -0.44}, "agreement": "They leave its sign open, as one is within 0.05 eV of zero, and span 0.65 eV (94% of ωB97M-V's).", "of_which_eV": {"zero-point": -0.04, "spin–orbit": -0.14}, "dissociation_energy_of_CrBr3⁻_into_these_in_ωB97M-V_eV": 3.36}, {"dissociative attachment": "e⁻ + CrBr3 → CrBr2 + Br⁻", "eV": {"ωB97M-V": -1.17, "PBE0-D3(BJ)": -0.95, "r²SCAN-D4": -0.65, "B2GP-PLYP-D3(BJ)": -0.92, "CCSD(T)": -0.99}, "agreement": "They agree on its sign, and span 0.52 eV (44% of ωB97M-V's).", "of_which_eV": {"zero-point": -0.04, "spin–orbit": 0.0}, "dissociation_energy_of_CrBr3⁻_into_these_in_ωB97M-V_eV": 2.88}, {"ion pair": "e⁻ + CrBr3 → CrBr2⁺ + Br⁻ + e⁻", "eV": {"ωB97M-V": 8.4, "PBE0-D3(BJ)": 8.39, "r²SCAN-D4": 8.36, "B2GP-PLYP-D3(BJ)": 8.34, "CCSD(T)": 8.38}, "agreement": "They agree on its sign, and span 0.06 eV (1% of ωB97M-V's).", "of_which_eV": {"zero-point": -0.03, "spin–orbit": -0.02}}]}], "notes": ["In ωB97M-V the lowest dissociative ionisation here is e⁻ + CrBr3 → CrBr2⁺ + Br + 2 e⁻, at 11.63 eV. It's the lowest in the other methods too.", "In ωB97M-V the lowest dissociative attachment here is e⁻ + CrBr3 → CrBr2 + Br⁻, at -1.17 eV. It's the lowest in the other methods too."]}, "structures": [{"species": "CrBr3", "spin": "quartet", "⟨S²⟩_in_ωB97M-V": 3.85, "spins_relaxed": ["doublet", "quartet"], "in_ωB97X-D3(BJ)": {"parts": [{"part": "Cr", "count": 1, "Hirshfeld_charge_e": 0.47, "Hirshfeld_spin": 3.02}, {"part": "Br", "count": 3, "distances_Å": {"Cr–Br": 2.262}, "Hirshfeld_charge_e": -0.16, "Hirshfeld_spin": -0.01}], "angles_degrees": {"Br–Cr–Br": [118]}, "zero_point_energy_eV": 0.077, "harmonic_wavenumbers_cm⁻¹": "59 66 67 241 405 406", "atoms_Å": "Cr 0.000 0.000 0.000; Br -0.336 1.339 -1.792; Br -1.487 0.086 1.703; Br 2.107 -0.690 0.451"}}, {"species": "CrBr3⁺", "spin": "triplet", "⟨S²⟩_in_ωB97M-V": 2.22, "spins_relaxed": ["singlet", "triplet", "quintet"], "electronic_energies_of_other_low_spins_over_this_one_eV": {"quintet": {"ωB97M-V": 0.13, "PBE0-D3(BJ)": 0.31, "r²SCAN-D4": 0.73, "B2GP-PLYP-D3(BJ)": 0.04}, "singlet": {"ωB97M-V": 0.5, "PBE0-D3(BJ)": 0.53, "r²SCAN-D4": 0.43, "B2GP-PLYP-D3(BJ)": -0.56, "note": "This is a mixture of spins (⟨S²⟩ is 0.89 in ωB97M-V), so the pure singlet's gap may differ much. It's probably about twice as large."}}, "starts_relaxed": {"by the learned potential": 54, "by DFT": 21}, "in_ωB97X-D3(BJ)": {"parts": [{"part": "Cr", "count": 1, "Hirshfeld_charge_e": 0.61, "Hirshfeld_spin": 2.38}, {"part": "Br", "count": 2, "distances_Å": {"Cr–Br": 2.184}, "Hirshfeld_charge_e": 0.11, "Hirshfeld_spin": -0.08}, {"part": "Br", "count": 1, "distances_Å": {"Cr–Br": 2.172}, "Hirshfeld_charge_e": 0.17, "Hirshfeld_spin": -0.23}], "angles_degrees": {"Br–Cr–Br": [113, 120, 121]}, "zero_point_energy_eV": 0.082, "harmonic_wavenumbers_cm⁻¹": "36 53 88 261 414 473", "atoms_Å": "Cr 0.000 0.000 0.000; Br -0.443 0.801 -1.983; Br -1.604 -0.413 1.404; Br 1.879 -1.108 0.091"}}, {"species": "CrBr3⁻", "spin": "quintet", "⟨S²⟩_in_ωB97M-V": 6.02, "spins_relaxed": ["singlet", "triplet", "quintet"], "starts_relaxed": {"by the learned potential": 26, "by DFT": 10}, "in_ωB97X-D3(BJ)": {"parts": [{"part": "Cr", "count": 1, "Hirshfeld_charge_e": 0.29, "Hirshfeld_spin": 3.78}, {"part": "Br", "count": 1, "distances_Å": {"Cr–Br": 2.407}, "Hirshfeld_charge_e": -0.43, "Hirshfeld_spin": 0.07}, {"part": "Br", "count": 2, "distances_Å": {"Cr–Br": 2.431}, "Hirshfeld_charge_e": -0.43, "Hirshfeld_spin": 0.07}], "angles_degrees": {"Br–Cr–Br": [111, 138]}, "zero_point_energy_eV": 0.061, "harmonic_wavenumbers_cm⁻¹": "39 58 95 180 300 318", "atoms_Å": "Cr 0.000 0.000 0.000; Br -0.466 1.197 -2.036; Br -1.919 0.027 1.491; Br 2.257 -0.897 -0.011"}}], "notes_on_the_results": {"doubts": ["ωB97M-V is 0.42 eV from CCSD(T) for the adiabatic ionisation energy, so the main value is unsure.", "CCSD(T) is unsure, since its triples move it by 0.71 eV for the adiabatic ionisation energy (and over 0.6 eV for 3 thresholds).", "The quintet of CrBr3⁺ lies too close to its triplet to be sure of its spin.", "The methods disagree on the spin of CrBr3⁺: the singlet is lower in B2GP-PLYP-D3(BJ), by up to 0.56 eV. The relaxed CrBr3⁺ is taken as the triplet in every method.", "In ωB97M-V, CrBr3⁺ is a mixture of spins (⟨S²⟩ is 2.22, against 2.00 for a pure triplet), and no energy is corrected for that.", "In the reference determinant of B2GP-PLYP-D3(BJ), CrBr2⁺ is a mixture of spins (⟨S²⟩ is 4.09, against 3.75 for a pure quartet), which makes B2GP-PLYP-D3(BJ) less sure.", "In ωB97M-V, CrBr3⁺ at the neutral's structure is a mixture of spins (⟨S²⟩ is 2.50, against 2.00 for a pure triplet), and no energy is corrected for that.", "In the reference determinant of B2GP-PLYP-D3(BJ), CrBr3 at the anion's structure is a mixture of spins (⟨S²⟩ is 4.12, against 3.75 for a pure quartet), which makes B2GP-PLYP-D3(BJ) less sure."]}, "run_times": ["ωB97X-D3(BJ) relaxations of a neutral species, with its vibrations, and its single points in four functionals and with spin–orbit coupling, and its ions at that structure, its Hartree–Fock orbitals and its dipole in small fields, in PySCF, 3 runs (1 to 4 atoms): 18 to 1,937 s each on 4 vCPUs (AMD EPYC).", "CCSD(T) in a quadruple-zeta basis, in PySCF, 6 runs (4 atoms): 755 to 1,083 s each on 16 vCPUs (AMD EPYC, Intel Xeon).", "search over the ions' shapes, conformers and spins, with the learned potential OrbMol-v2, 2 runs (3 to 4 atoms): 26 to 31 s each on 4 vCPUs (AMD EPYC).", "ωB97X-D3(BJ) relaxations of a cation, with its vibrations, and its single points in four functionals and with spin–orbit coupling, in PySCF, 3 runs (1 to 4 atoms): 17 to 4,285 s each on 4 vCPUs (AMD EPYC).", "ωB97X-D3(BJ) relaxations of an anion, with its vibrations, and its single points in four functionals and with spin–orbit coupling, in PySCF, 3 runs (1 to 4 atoms): 22 to 1,433 s each on 4 vCPUs (AMD EPYC).", "ωB97X-D3(BJ) relaxations of a cation, with a single point in ωB97M-V, in PySCF (4 atoms): 101 s on 4 vCPUs (AMD EPYC).", "CCSD(T) in a quadruple-zeta basis, in PySCF, 6 runs (3 atoms): 171 to 312 s each on 8 vCPUs (AMD EPYC, Intel Xeon).", "CCSD(T) in a quadruple-zeta basis, in PySCF, 3 runs (1 atoms): 13 to 16 s each on 4 vCPUs (AMD EPYC)."]}